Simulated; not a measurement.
{"reaction": "Ta(iBu)F4 → TaHF4 + Me2C=CH2", "what": "β-Hydride elimination from iBu in tetrafluoro(isobutyl)tantalum, in the gas", "ligands": {"iBu": "isobutyl"}, "about": "Each species is calculated as one uncharged molecule in vacuum, in its lowest form found, whatever its form in a real solid, liquid or vapour. Molecules are chosen to fill series, and some have never been made.", "series": ["β-Hydride elimination from X in TaF4X, in the gas"], "method": {"program": "The DFT code, in Gaussian basis sets, with all electrons and scalar relativity (X2C).", "structures": "Shapes, conformers and spins were searched with the learned potential OrbMol-v2. The lowest few of each spin were then relaxed in PBE0-D3(BJ), which also gave the harmonic vibrations. That used x2c-TZVPPall on C and H, and the energies' basis on other atoms.", "energies": "Single points on those structures, each with a search for lower electronic states, in x2c-TZVPPall (quadruple zeta from K on) with added diffuse functions, and with no counterpoise correction. Open shells are unrestricted, and so is a singlet where that lowers it. Each species has the spin that is lowest in ωB97M-V, which is the main method. ωB97M(2) is a double hybrid.", "CCSD(T)": "On restricted Hartree–Fock orbitals, in x2c-TZVPPall, plus MP2's change on going to x2c-QZVPPall with added diffuse functions. Hf to Hg instead have cc-pwCVTZ-PP and cc-pwCVQZ-PP, with core potentials. The valence is correlated, with any shells just under it, and the rest is frozen. It isn't extrapolated to a complete basis.", "thermal_terms": "An ideal gas at 1 bar, of rigid rotors with PBE0-D3(BJ)'s unscaled harmonic vibrations. The entropy of modes under about 100 cm⁻¹ is damped by Grimme's formula. Only one conformer counts, so entropies and free energies of floppy molecules are rough. All the methods share these terms, and the spin–orbit shift.", "charges_and_bond_orders": "Intrinsic charges and spin populations come from the DFT code's own form of intrinsic atomic orbitals, and bond orders are Wiberg–Mayer indices in similar orbitals.", "spin_orbit_coupling": "Its shift is that of self-consistent two-component PBE0, in a triple-zeta basis with spin–orbit core potentials on heavy atoms. A light degenerate radical has its first-order lowering instead, and a free F, Cl or Br atom has its hydride's shift plus that lowering (an atom's from the DFT code's built-in PBE atom)."}, "check_against_measurements": "This kind of step is unchecked, as the check had no such case. On 16 measured enthalpies of reductive elimination (of H2, CH4, SiH4 or a halogen, mostly from groups 13 and 14), ωB97M-V is off by a mean of 11 kJ/mol (3.7%), and passes the marks that were set beforehand.", "check_of_the_search": "Of 139 random reactions that were searched again, with 2.5 times the effort and other random starts, 0 of 263 species and 2 of 32 saddles came out over 4 kJ/mol lower. The largest fall in a barrier was 41 kJ/mol (13%). The reaction enthalpies moved by a mean of 0.1 kJ/mol (0.04%). That leaves out 1 whose repeat hadn't ended.", "products_less_reactants": {"enthalpy_at_298_K_kJ_per_mol": {"ωB97M-V": 121.7, "PBE0-D3(BJ)": 130.3, "r²SCAN-D4": 125.9, "ωB97M(2)": 127.0, "CCSD(T)": 123.5}, "agreement": "The 5 values agree on its sign. They span 9 kJ/mol, or 7% of ωB97M-V's.", "its_parts_kJ_per_mol": {"ωB97M-V electronic energy": 135.6, "spin–orbit shift": 0.1, "PBE0-D3(BJ) zero-point energy": -14.3, "heating to 298 K": 0.3}, "PBE0-D3(BJ)_entropy_at_298_K_J_per_mol_K": 163, "ωB97M-V_Gibbs_energy_at_1_bar_kJ_per_mol": {"298 K": 73, "500 K": 38, "700 K": 3}, "D3(BJ)_dispersion's_part_of_PBE0's_value_kJ_per_mol": 13.7}, "barrier": {"path": "One step, in the reactant's spin, in which a hydrogen moves from the ligand's β carbon to the centre, through a four-membered ring. No other mechanism was searched, and one may be faster.", "search": "It's the lowest found in 16 tries with the learned potential OrbMol-v2, refined in PBE0-D3(BJ). Only the potential's own saddle, which lies close by, was followed downhill to both sides.", "check_against_measurements": "This reaction counts as unchecked, as the check had too few cases like it. A check on 9 measured activation energies (of β-hydride elimination from alkyls of B, Al and Ga, and of the decay of SiH4, Si2H6 and GeH4) missed its marks, as only 5 gave a saddle in PBE0. With ωB97M-V added for such saddles, 9 of the same cases give one, and ωB97M-V is off by a mean of 10 kJ/mol (6.3%), and most on Si2H6, whose saddle lies under its products. Its changes between like molecules are 83% off, and too few are clear for a verdict.", "notes": ["In enthalpy the saddle lies below the separate products, so parting those takes more than this barrier."], "from_the_separate_reactants_to_the_saddle_without_tunnelling": {"enthalpy_at_298_K_kJ_per_mol": {"ωB97M-V": 110.9, "PBE0-D3(BJ)": 116.3, "r²SCAN-D4": 108.6, "ωB97M(2)": 112.0, "CCSD(T)": 115.5}, "agreement": "The 5 values agree on its sign. They span 8 kJ/mol, or 7% of ωB97M-V's.", "its_parts_kJ_per_mol": {"ωB97M-V electronic energy": 122.6, "spin–orbit shift": 0.6, "PBE0-D3(BJ) zero-point energy": -10.9, "heating to 298 K": -1.5}, "PBE0-D3(BJ)_entropy_at_298_K_J_per_mol_K": -20, "ωB97M-V_Gibbs_energy_at_1_bar_kJ_per_mol": {"298 K": 117, "500 K": 120, "700 K": 123}, "D3(BJ)_dispersion's_part_of_PBE0's_value_kJ_per_mol": -2.6}, "saddle_in_PBE0-D3(BJ)": {"imaginary_wavenumber_cm⁻¹": 395, "breaking": [{"bond": "C–H", "length_Å": 1.699, "order": 0.25}, {"bond": "Ta–C", "length_Å": 2.35, "order": 0.43}], "forming": [{"bond": "Ta–H", "length_Å": 1.821, "order": 0.53}], "moving_hydrogen's_intrinsic_charge_e": -0.19, "centre's_intrinsic_charge_e": 2.03, "atoms_Å": "Ta 0.000 0.000 0.000; C 0.277 -3.285 -1.281; C 1.031 -1.997 -1.425; C 1.397 -1.606 -2.824; C 1.770 -1.505 -0.353; H -0.555 -3.348 -1.981; H 0.976 -4.095 -1.511; H -0.091 -3.427 -0.268; H -0.385 -1.058 -1.431; H 2.173 -2.301 -3.161; H 0.550 -1.690 -3.504; H 1.798 -0.595 -2.870; H 2.606 -0.841 -0.546; H 1.791 -2.063 0.577; F -1.563 1.030 -0.014; F 1.126 0.542 1.407; F -0.841 -1.383 0.952; F 0.801 1.080 -1.311"}}, "rates": {"method": "Transition-state theory for this one path, with no tunnelling or recrossing. It's capped where the step or its reverse would outrun the collisions of hard spheres 5 Å across. It's the forward rate alone, in the high-pressure limit, so a small molecule at a reactor's pressure can be far slower, and a surface far faster. The rates aren't checked against measurements, and an error of 10 kJ/mol changes one 8-fold at 300 °C. The methods share their entropies, whose error can be tenfold too, and isn't in the spread.", "200 °C": {"log10_of_the_rate_per_s": {"ωB97M-V": -0.2, "PBE0-D3(BJ)": -0.8, "r²SCAN-D4": 0.1, "ωB97M(2)": -0.3, "CCSD(T)": -0.7}, "spread_across_methods_in_powers_of_ten": 0.8, "in_ωB97M-V": {"set_by": "the saddle", "ΔH_kJ_per_mol": 111, "log10_of_the_prefactor_of_exp(−ΔH/RT)_per_s": 12.0}}, "300 °C": {"log10_of_the_rate_per_s": {"ωB97M-V": 2.1, "PBE0-D3(BJ)": 1.6, "r²SCAN-D4": 2.3, "ωB97M(2)": 2.0, "CCSD(T)": 1.6}, "spread_across_methods_in_powers_of_ten": 0.7, "in_ωB97M-V": {"set_by": "the saddle", "ΔH_kJ_per_mol": 110, "log10_of_the_prefactor_of_exp(−ΔH/RT)_per_s": 12.1}}, "400 °C": {"log10_of_the_rate_per_s": {"ωB97M-V": 3.7, "PBE0-D3(BJ)": 3.2, "r²SCAN-D4": 3.8, "ωB97M(2)": 3.6, "CCSD(T)": 3.3}, "spread_across_methods_in_powers_of_ten": 0.6, "in_ωB97M-V": {"set_by": "the saddle", "ΔH_kJ_per_mol": 110, "log10_of_the_prefactor_of_exp(−ΔH/RT)_per_s": 12.2}}}, "species": [{"species": "Ta(iBu)F4", "name": "tetrafluoro(isobutyl)tantalum", "formula": "C4H9F4Ta", "spin": "singlet", "starts_relaxed": {"by the learned potential": 32, "by DFT, until clearly higher": 3}, "in_PBE0-D3(BJ)": {"bonds_to_the_centre": [{"ligand": "iBu", "count": 1, "distances_Å": {"Ta–C": 2.122}, "bond_order": 0.94, "relaxed_force_constant_N_per_m": 226, "ligand's_intrinsic_charge_e": -0.22}, {"ligand": "F", "count": 2, "distances_Å": {"Ta–F": 1.851}, "bond_order": 0.85, "relaxed_force_constant_N_per_m": 469, "ligand's_intrinsic_charge_e": -0.45}, {"ligand": "F", "count": 2, "distances_Å": {"Ta–F": 1.878}, "bond_order": 0.8, "relaxed_force_constant_N_per_m": 434, "ligand's_intrinsic_charge_e": -0.48}], "angles_degrees": {"C–Ta–F": [89, 91, 113, 115], "F–Ta–F": [89, 90, 91, 132, 179]}, "centre's_charge_e": {"intrinsic": 2.08, "Bader": 3.01}, "dipole_moment_D": 2.26, "highest_filled_level_eV": -8.75, "orbital_gap_eV": 6.59, "zero_point_energy_kJ_per_mol": 340.8, "entropy_at_298_K_J_per_mol_K": 467, "strongest_harmonic_infrared_bands_[cm⁻¹,km/mol]": [[646, 122], [655, 125], [704, 166], [717, 57], [3123, 57]], "atoms_Å": "Ta 0.000 0.000 0.000; C -2.318 1.978 -1.904; C -2.136 2.304 -0.428; C -3.383 2.976 0.133; C -1.808 1.046 0.375; H -1.412 1.559 -2.347; H -3.128 1.255 -2.043; H -2.573 2.874 -2.471; H -1.298 3.000 -0.333; H -4.249 2.312 0.056; H -3.256 3.239 1.185; H -3.613 3.891 -0.418; H -1.730 1.273 1.450; H -2.616 0.308 0.286; F 0.122 -0.786 -1.672; F 0.791 1.569 -0.662; F 1.173 0.040 1.434; F -0.781 -1.557 0.700"}}, {"species": "TaHF4", "name": "tetrafluorohydridotantalum", "formula": "HF4Ta", "spin": "singlet", "starts_relaxed": {"by the learned potential": 16, "by DFT, until clearly higher": 3}, "in_PBE0-D3(BJ)": {"bonds_to_the_centre": [{"ligand": "H", "count": 1, "distances_Å": {"Ta–H": 1.739}, "bond_order": 0.87, "relaxed_force_constant_N_per_m": 226, "ligand's_intrinsic_charge_e": -0.2}, {"ligand": "F", "count": 2, "distances_Å": {"Ta–F": 1.866}, "bond_order": 0.83, "relaxed_force_constant_N_per_m": 464, "ligand's_intrinsic_charge_e": -0.46}, {"ligand": "F", "count": 2, "distances_Å": {"Ta–F": 1.841}, "bond_order": 0.87, "relaxed_force_constant_N_per_m": 496, "ligand's_intrinsic_charge_e": -0.44}], "angles_degrees": {"F–Ta–F": [93, 126, 166], "F–Ta–H": [83, 117]}, "centre's_charge_e": {"intrinsic": 2.01, "Bader": 3.01}, "dipole_moment_D": 0.17, "highest_filled_level_eV": -10.06, "orbital_gap_eV": 7.68, "zero_point_energy_kJ_per_mol": 43.2, "entropy_at_298_K_J_per_mol_K": 340, "strongest_harmonic_infrared_bands_[cm⁻¹,km/mol]": [[223, 20], [669, 298], [733, 31], [757, 193], [1976, 124]], "atoms_Å": "Ta 0.000 0.000 0.000; H -0.518 0.851 -1.426; F -0.108 1.696 0.771; F -1.320 -0.689 1.082; F 1.815 -0.125 0.281; F -0.030 -1.471 -1.148"}}, {"species": "Me2C=CH2", "name": "isobutene", "formula": "C4H8", "smiles": "C=C(C)C", "spin": "singlet"}], "run_times": ["search over shapes, conformers and spins, with the learned potential OrbMol-v2, 3 runs (6 to 18 atoms): 14 to 97 s each on 4 vCPUs (AMD EPYC, Intel Xeon).", "PBE0-D3(BJ) relaxations and vibrations, in the DFT code (18 atoms): 1,032 s on 8 vCPUs (AMD EPYC).", "single points in four functionals, with PBE0's charges and bond orders, in the DFT code, 2 runs (18 atoms): 221 to 229 s each on 8 vCPUs (AMD EPYC).", "PBE0-D3(BJ) relaxations and vibrations, in the DFT code, 2 runs (6 to 12 atoms): 16 to 268 s each on 4 vCPUs (AMD EPYC).", "single points in four functionals, with PBE0's charges and bond orders, in the DFT code, 2 runs (6 to 12 atoms): 53 to 64 s each on 4 vCPUs (AMD EPYC).", "PBE0 single points without and with spin–orbit coupling, in the DFT code, 2 runs (18 atoms): 22 to 27 s each on 8 vCPUs (AMD EPYC, Intel Xeon).", "CCSD(T) in a triple-zeta basis, and MP2 in a quadruple-zeta one, in the DFT code, 2 runs (18 atoms): 505 to 650 s each on 32 vCPUs (AMD EPYC).", "PBE0 single points without and with spin–orbit coupling, in the DFT code, 2 runs (6 to 12 atoms): 4 to 9 s each on 4 vCPUs (AMD EPYC).", "CCSD(T) in a triple-zeta basis, and MP2 in a quadruple-zeta one, in the DFT code, 2 runs (6 to 12 atoms): 16 to 41 s each on 8 vCPUs (AMD EPYC).", "search for the saddle point, with the learned potential OrbMol-v2 (18 atoms): 194 s on 4 vCPUs (AMD EPYC).", "PBE0-D3(BJ) saddle search and vibrations, in the DFT code (18 atoms): 253 s on 8 vCPUs (AMD EPYC)."]}